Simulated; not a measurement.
{"formula": "Mo2Fe21B6", "space_group": "Fm-3m", "property": "orbital make-up of the electronic states", "method": {"name": "r²SCAN, with Löwdin's projections of the states", "program": "our DFT code", "known_error": "In our tests on 61 crystals, our DFT code and VASP agreed within 0.05 eV on a centre and 1 point on a share nine times in ten, but another choice of orbitals often changes a share by 10 to 60% of itself, and typically moves a centre by 0.1 eV, or by 0.3 for an early metal's d and 0.7 for a metal's p."}, "notes": ["Our DFT code projects the states on free atoms' orbitals, made orthogonal by Löwdin's method, and our own script averages over energy, so counts and shares are approximate.", "A shell's centre is the mean energy of the middle 80% of its filled states, over all its element's atoms, and its marks are the means around their 10% and 90% points. Its count includes its share of the bonds, so a formally empty shell has one too.", "Energies are from the Fermi level, and states are counted down to −12 eV, or −17 for Mo 4d and B 2p. A shell may have gaps between its marks, so its centre is a mean and needn't be a level. Weight in a distant band can pull a mark far out, and the centre too.", "Densities of states are of both spins, and are converged to about 5%, except beside narrow peaks and in dips. Those at the Fermi level are averaged over about 0.1 eV, so beside a steep edge they take in its tail.", "The rest of the states lies in shells that aren't named, such as most elements' outer s, or in no orbital, as between the atoms. Most metals' empty p shells aren't projected on, so their neighbours' counts and shares take in part of that weight.", "The remaining notes are on the crystal's structure and ground state.", "r²SCAN puts the magnetic metals Cr, Fe and Co too low in energy beside many of their compounds, so one that has been made can seem unstable, most of all where that element is among its competing phases.", "r²SCAN can give a metal moments that are too large, or that the real one lacks, and can choose the wrong order."], "structure": {"cell": {"a": 10.661}, "sites": [["Mo", "8c", 0.25, 0.25, 0.25], ["Fe", "4a", 0, 0, 0], ["Fe", "32f", 0.3823, 0.3823, 0.3823], ["Fe", "48h", 0, 0.1719, 0.1719], ["B", "24e", 0.276, 0, 0]], "relaxed_in": "r²SCAN", "starting_structure": "a calculated one from the Alexandria database"}, "values": {"filled_shells": {"Mo 4d": {"electrons_per_atom": 5.3, "centre_eV": -3.16, "lower_mark_eV": -5.1, "upper_mark_eV": -0.9}, "Fe 3d": {"electrons_per_atom": 6.7, "centre_eV": -2.81, "lower_mark_eV": -5.0, "upper_mark_eV": -0.9}, "B 2p": {"electrons_per_atom": 2.9, "centre_eV": -4.41, "lower_mark_eV": -6.5, "upper_mark_eV": -1.8}}, "states_at_the_fermi_level_per_eV_per_atom": 0.43, "mean_states_per_eV_per_atom_in_ranges_from_the_fermi_level": {"−1.5 to 0 eV": 0.82, "−0.3 to 0 eV": 0.69, "0 to 0.3 eV": 0.45, "0 to 1.5 eV": 0.78}, "shares_at_the_fermi_level_percent": {"Fe 3d": 71, "Mo 4d": 9, "B 2p": 7, "the rest": 13}, "states_at_the_fermi_level_per_eV_per_atom_of_its_element": {"Mo 4d": 0.54, "Fe 3d": 0.42, "B 2p": 0.15}}, "ground_state": {"method": "r²SCAN", "program": "our DFT code", "energy_above_hull_meV_per_atom": 64, "magnetic_order": "ferrimagnetic"}, "notes_on_the_results": {"notes": ["Within 1.5 eV of the Fermi level the density of states, per eV and atom and averaged over about 0.1 eV, is highest (1.53) at the lower end of that range. Within 1.5 eV of the Fermi level it is lowest (0.38) at +0.10 eV."]}, "run_times": {"this_property": ["Our DFT code, r²SCAN single point with density of states (29 atoms, 6×6×6 k-mesh, 11×11×11 k-mesh for the density of states, spin-polarised): 1.9 min on 16 vCPUs (AMD EPYC)."]}}